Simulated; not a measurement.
{"formula": "Fe4Al13", "space_group": "C2/m", "property": "magnetic moments under pressure", "method": {"name": "r²SCAN, from cells of slightly less and more volume with the shape and atoms relaxed, at 0 K", "program": "dft", "known_error": "In our tests of r²SCAN on three strongly magnetic metals, the net moment's fall with pressure was within 12% of the measured one in two of them, but three times too small in YFe₂, and in 29 crystals whose d ln m/d ln V was 1 or more, another meta-GGA found no magnetic order in half, and typically differed by a factor of two in the rest."}, "notes": ["The remaining notes are on the crystal's structure and ground state.", "A crystal with this formula and space group has been made, but this one began from another, predicted structure, and needn't have the same arrangement of atoms.", "r²SCAN puts the magnetic metals Cr, Fe and Co too low in energy beside many of their compounds, so one that has been made can seem unstable, most of all where that element is among its competing phases.", "r²SCAN can give a metal moments that are too large, or that the real one lacks, and can choose the wrong order."], "caution": "The crystal's structure or ground state is in some doubt; see the notes after the results.", "values": {"log_moment_slope_with_log_volume": 6.51, "hydrostatic_bulk_modulus_GPa": 118}, "structure": {"cell": {"a": 17.154, "b": 4.064, "c": 7.688, "beta": 116.82}, "sites": [["Fe", "4i", 0.204, 0, 0.7102], ["Fe", "4i", 0.491, 0, 0.1937], ["Al", "2a", 0, 0, 0], ["Al", "4i", 0.0878, 0, 0.7972], ["Al", "4i", 0.0926, 0, 0.3707], ["Al", "4i", 0.2494, 0, 0.3863], ["Al", "4i", 0.2941, 0, 0.0836], ["Al", "4i", 0.3692, 0, 0.8429], ["Al", "4i", 0.4155, 0, 0.4328]], "relaxed_in": "r²SCAN", "starting_structure": "a guess, made by putting other elements into another crystal's structure, and relaxing or resizing it with learned potentials"}, "ground_state": {"method": "r²SCAN", "program": "dft", "energy_above_hull_meV_per_atom": 27, "magnetic_order": "antiferromagnetic"}, "notes_on_the_results": {"notes": ["With 2% less and more volume (steps of 0.02 in ln V), and the shape and atoms relaxed, in the same magnetic order, the pressure changes by +2.46 and −2.26 GPa, which is a bulk modulus of 118 GPa. Each 1% of volume changes a by 0.37%, b by 0.26% and c by 0.40%, and the angles too.", "The integral of the spin density's size, which is 0.22 μB per atom, changes by −13.88% when squeezed and by +12.16% when stretched, so d ln m/d ln V is 6.51.", "The remaining notes are on the crystal's structure and ground state.", "The crystal lies 27 meV per atom above another structure of this formula, one from the Materials Project in space group C2/m too but with its atoms arranged differently."]}, "run_times": {"this_property": ["r²SCAN relaxation in a fixed cell, 9 runs (34 atoms, 6×6×6 k-mesh, spin-polarised): from 1.7 min (3 steps) to 8.2 min (5 steps) on 16 vCPUs, summing to 50 min."]}}